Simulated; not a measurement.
{"formula": "BaS2", "space_group": "C2/c", "property": "point defect", "of": {"defect": "Ba vacancy"}, "method": {"name": "HSE06 supercell at one k-point, with the atoms held where r²SCAN+rVV10 left them after a search in PBEsol, and corrected for its size", "program": "VASP 6.6.1, with our DFT code for the band gap and the permittivities, and pydefect 0.10.1 for the correction", "known_error": "This sort of defect wasn't checked systematically, but donors' levels deeper than 0.1 eV were 0.3 eV from measured ones on average, and anion vacancies' 0.5 eV."}, "notes": ["Charges from +2 to −2 were calculated, in a supercell of 48 atoms whose images lie 9.5 Å apart. There, at one mean-value k-point, away from Γ, VASP relaxed 13 defect structures with PBEsol, and then, with r²SCAN+rVV10, the best at each charge that the defect held. A relaxation stops, often at its first step in the second functional, once it is predicted to gain under 4 meV more in the first or 8 meV in the second, and that gain is counted. One that runs out of steps may have up to 50 meV left. The size correction (after Kumagai and Oba) uses a static permittivity of 8.1 to 10.0 by axis.", "Each charge's spin was chosen at a k-point that splits degenerate levels, and in PBEsol unless another came close there, so a higher one may be the true one.", "The remaining notes are on the crystal's structure and ground state.", "The gap in r²SCAN+rVV10 is typically 20 to 30% too narrow, by our tests."], "caution": "Some of these results are doubtful; see the notes after them.", "values": {"host_band_gap_eV": 2.71, "stable_charges": [1, 0, -1, -2], "further_charges_may_be_stable": true, "transition_levels": [{"charges": "+1/0", "above_valence_band_eV": 0.41, "below_conduction_band_eV": 2.29}, {"charges": "0/-1", "above_valence_band_eV": 0.83, "below_conduction_band_eV": 1.88}, {"charges": "-1/-2", "above_valence_band_eV": 0.94, "below_conduction_band_eV": 1.76}]}, "structure": {"cell": {"a": 9.302, "b": 4.739, "c": 9.03, "beta": 118.32}, "sites": [["Ba", "4e", 0, 0.1437, 0.25], ["S", "8f", 0.1612, 0.353, 0.0221]], "relaxed_in": "r²SCAN+rVV10", "starting_structure": "a measured one from the Crystallography Open Database"}, "ground_state": {"method": "r²SCAN+rVV10", "program": "our DFT code", "energy_above_hull_meV_per_atom": 6, "magnetic_order": "none"}, "notes_on_the_results": {"notes": ["VASP then ran HSE06 on five of the defect's structures and on the perfect cell, with the atoms held. Those are the states that were stable in r²SCAN or might become so, and the hybrid hasn't tested any other charge. The valence-band top is the perfect cell's highest level, moved by r²SCAN's step from its k-point to the true top, and the gap of 2.7 eV is HSE06's by our DFT code.", "As the Fermi level rises through the gap, the defect's charge goes from +1 to 0, then −1, then −2. (+1/0) lies 0.41 eV above the valence-band top and 2.29 eV below the conduction-band bottom. (0/−1) lies 0.83 eV above the valence-band top and 1.88 eV below the conduction-band bottom. (−1/−2) lies 0.94 eV above the valence-band top and 1.76 eV below the conduction-band bottom.", "Counting from the valence-band top, the study from r²SCAN+rVV10's energies, in the same gap, has (+2/+1) at 0.03 eV; (+1/0) at 0.50 eV; (0/−1) at 0.90 eV; (−1/−2) at 1.17 eV.", "At a charge of 0, with two unpaired electrons and 62% of the atoms' spin on four S, its 8 nearest S (at first 3.15 to 3.24 Å away) move by up to 0.1 Å outwards and 0.1 Å inwards. At a charge of −1, with one unpaired electron and 76% of the atoms' spin on six S, its 8 nearest S (at first 3.15 to 3.24 Å away) move by up to 0.2 Å outwards and 0.1 Å inwards. At a charge of +1, with three unpaired electrons and 77% of the atoms' spin on seven S, its 8 nearest S (at first 3.15 to 3.24 Å away) move about 0.1 Å inwards. At a charge of −2, its 8 nearest S (at first 3.15 to 3.24 Å away) move by up to 0.3 Å outwards.", "The study in r²SCAN has these doubts, which the hybrid hasn't tested. Two or more of the vacancy's holes can bond the anions around it in many ways, and the search began from few of those. In our tests on cations' vacancies a wider one lowered some states by over 1 eV, and changed the stable charges of 25 of 38, mostly by adding a positive one low in the gap. So at the charges that hold that many holes the energy may be too high, and a stable charge or a level may be missing or wrong.", "In r²SCAN another spin lay about as low at a charge of +1. The hybrid wasn't run with that spin, so such a charge may be more stable than it seems here.", "The charge −1 is stable by only 0.05 eV, which is within this method's error, so it may not be stable at all. HSE06 often makes so wide a gap too narrow, by a few tenths of an eV or, in the widest, by over 2 eV, so levels may lie further from one edge or both than is given, and one just inside the true gap may be missed.", "The remaining notes are on the crystal's structure and ground state.", "Learned potentials relaxed some other structures of this formula and put them higher, and DFT didn't calculate them, so one may still be lower."]}, "run_times": {"this_property": ["Our DFT code, r²SCAN single point, 2 runs (6 atoms): 5 s (64 k-points) and 9 s (240 k-points) on 4 vCPUs (AMD EPYC).", "Our DFT code, r²SCAN single point with band energies, 3 runs (6 atoms): from 6 s (64 k-points, bands at 20 k-points) to 10 s (64 k-points, bands at 103 k-points) on 4 vCPUs (AMD EPYC), summing to 23 s.", "Our DFT code, HSE06 single point with band energies (6 atoms, 64 k-points, bands at 2 k-points): 34 s on 16 vCPUs (AMD EPYC).", "Our DFT code, r²SCAN DFPT Γ-point phonons, permittivity and Born charges with their ground state (6 atoms, 98 k-points, further k-points of its own for the field's response): 12 s on 16 vCPUs (AMD EPYC).", "pydefect, finite-size charge corrections, 19 runs: 2 to 3 s each on 4 vCPUs (AMD EPYC), summing to 47 s.", "Its runs, timed or not, include those on the perfect crystal, and the semilocal search for the defect's structures."]}}